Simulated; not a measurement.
{"formula": "RaCrS3", "space_group": "P6_3/mmc", "property": "band gap", "method": {"name": "HSE06, without phonons or spin–orbit coupling", "program": "dft", "known_error": "In our tests HSE06 left no gap in two magnets that are measured to have one of about 1 eV or more."}, "notes": ["The calculation keeps the crystal's symmetry, so it could miss a gap that needs orbitals or charges to order, or atoms to pair.", "The remaining notes are on the crystal's structure and ground state.", "Nearly all the compounds of Ra from which the hull is built are copies of like elements' compounds, so a missing competing phase is likelier than usual.", "Without a U, r²SCAN can turn an insulating sulfide or selenide with moments into a metal, as r²SCAN did GaV₄S₈ in our tests, though most such metals had no gap in HSE06 either.", "r²SCAN can give a metal moments that are too large, or that the real one lacks, and can choose the wrong order."], "caution": "The crystal's structure or ground state is in some doubt; see the notes after the results.", "structure": {"cell": {"a": 6.841, "c": 5.693}, "sites": [["Ra", "2c", "1/3", "2/3", 0.25], ["Cr", "2a", 0, 0, 0], ["S", "6h", 0.8403, 0.6806, 0.25]], "relaxed_in": "r²SCAN", "starting_structure": "a guess, made by putting other elements into another crystal's structure, with its cell estimated from like compounds, by learned potentials and a fit to DFT's volumes"}, "values": {"band_gap_eV": 0.0}, "ground_state": {"method": "r²SCAN", "program": "dft", "energy_above_hull_meV_per_atom": 55, "band_gap_eV": 0.0, "band_gap_with_spin_orbit_eV": 0.0, "magnetic_order": "antiferromagnetic", "kind_of_order_is_decided_in_this_method": false}, "notes_on_the_results": {"notes": ["The remaining notes are on the crystal's structure and ground state.", "The magnetic order is undecided, since the lowest states are too close to rank with confidence.", "The pattern of the opposed spins is in doubt, since the order that was lowest in rougher runs seems to lack a change of structure by which the ground state gained.", "In its magnetic order, a distortion shifts atoms by up to 0.06 Å, which is averaged out in the structure that is given."]}, "run_times": {"this_property": ["HSE06 single point with band energies, 2 runs (20 atoms, 18 k-points, bands at 3 k-points, spin-polarised): 1.8 to 2.1 min each on 32 vCPUs (Intel Xeon).", "PBEsol+U single point, 6 runs (20 atoms, 18 k-points, spin-polarised): 36 to 62 s each on 4 vCPUs (Intel Xeon), summing to 4.7 min.", "PBEsol+U search for the lowest filling of the orbitals (20 atoms, 18 k-points, spin-polarised, light settings): 1.8 min on 4 vCPUs (Intel Xeon).", "Together these used 2.5 vCPU-hours."]}}